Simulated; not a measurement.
{"material": "amorphous P₀.₇Mg₀.₃O₂.₀₅ on Si", "family": "amorphous insulators on silicon, germanium and other cubic channels", "design": {"channel": "Si", "host": "P", "guest": "Mg", "share": 0.3, "nitrogen": 0}, "what": "one periodic stack of amorphous P₀.₇Mg₀.₃O₂.₀₅ and Si(001), with two interfaces", "formula": "Mg12O98P28Si88", "method": "A stack is periodic, with two abrupt interfaces on Si(001), and has no native oxide, interlayer, hydrogen or fixed charge. The insulator has just enough extra anions to take the electrons of the faces' cut bonds. The insulator was melted and quenched between the faces by the learned potential PET-MAD, with every mass set to 25 u, under restraints that keep the channel whole, its back bonds free of anions, the anions apart and the film unpolarised. Then r²SCAN relaxed it for up to about eight steps at one k-point, with the channel's inner planes held, and lined up the two sides by the potentials at their atoms. The insulator's edges are medians over 6 cells of the glass alone, which PET-MAD quenched and r²SCAN relaxed. They are from PBE0 with 1/ε∞ of exact exchange, in one snapshot of PET-MAD's zero-point and 300 K vibrations. The channel's edges are HSE06's at r²SCAN's lattice, with the valence edge raised as spin–orbit coupling raises r²SCAN's. The code is our DFT code, but for the channel's lattice and spin–orbit shift and the glass's ε∞, which are VASP's.", "check_against_measurements": {"summary": "This method failed its check, against internal photoemission from one group on 12 channels and photoemission from seven groups on silicon. Between channels, a change in the insulator's conduction edge over the channel's valence edge was 0.68 eV off (root mean square), where 0.5 was allowed and predicting no change gives 0.70. A change of insulator was 0.69 eV off for electrons, against 0.64, and 0.87 for holes, against 0.92. Without silica, both were about twice as far off as predicting no change. Against internal photoemission, the conduction edges of insulators other than silica lay 0.5 eV too low on silicon, on average, and 0.5 eV too high on germanium. Barriers for holes were 0.7 eV too high on average, and Al₂O₃'s and HfO₂'s on silicon 0.9 to 2.3 eV too high. Nine of the alloy channels weren't compared, SiGe among them. The channel's gap, which the barrier for electrons subtracts, is unchecked, as are the density, the permittivity and the bonds.", "properties": {}}, "caveats": ["The potential feels no long-range field, and it sets where the ions near the interface end up, and so the interface's dipole. Melting eight pairs again in r²SCAN moved their mean barriers by up to 0.7 eV, and the standard errors leave that out.", "A stack has a gap if r²SCAN gives it over 0.3 eV at its one k-point. The others are averaged in, and the mean is unsound if they are the majority.", "By our own rule, a cell is partly crystallised if its cations' strongest Bragg peak is over half a perfect crystal's. Glassy ones have 0.15 to 0.4 of it, and some lie between.", "The hybrid's gaps of these glasses can miss those of real films by about 2 eV either way. Silica's is 9.9 eV against a measured 8.9 (Afanas'ev and Stesmans, 2000)."], "this_stack": {"electron_barrier_ev": 3.06, "hole_barrier_ev": 5.197, "r2scan_gap_at_one_k_point_ev": 1.124}, "mean_of_all_stacks": {"electron_barrier_ev": null, "hole_barrier_ev": null, "percent_with_a_gap": 30.0}, "partly_crystallised": false, "strongest_bragg_peak_of_the_cations": 0.255, "mean_atom_of_the_channel_faces": {"bonds_to_insulator_anions": 2.0, "bonds_to_insulator_cations": 0.062, "bonds_along_the_face": 0.0, "share_with_under_four_bonds": 0.0}, "largest_force_left_ev_angstrom": 0.048, "quench_ps": 14.1, "structure_from_learned_potential": {"lattice_angstrom": [[10.88, 0.0, 0.0], [0.0, 10.88, 0.0], [0.0, 0.0, 33.186]], "sites_fractional": [["Si", 0.0012, 0.0194, 0.4135], ["Si", 0.2182, 0.2128, 0.4121], ["Si", 0.9745, 0.482, 0.4063], ["Si", 0.2614, 0.7611, 0.4092], ["Si", 0.4679, 0.9699, 0.4147], ["Si", 0.7642, 0.2811, 0.416], ["Si", 0.5279, 0.5339, 0.4056], ["Si", 0.743, 0.7354, 0.4057], ["Si", 0.124, 0.3679, 0.3712], ["Si", 0.3693, 0.116, 0.372], ["Si", 0.1141, 0.8746, 0.3723], ["Si", 0.3724, 0.6262, 0.3674], ["Si", 0.6237, 0.3736, 0.3702], ["Si", 0.8659, 0.1323, 0.3723], ["Si", 0.6207, 0.8797, 0.3708], ["Si", 0.875, 0.6229, 0.3647], ["Si", 0.9967, 0.2477, 0.3289], ["Si", 0.2447, 0.9961, 0.3292], ["Si", 0.0013, 0.751, 0.3275], ["Si", 0.2477, 0.4953, 0.329], ["Si", 0.4955, 0.2463, 0.3305], ["Si", 0.748, 0.0026, 0.3297], ["Si", 0.5011, 0.7525, 0.3277], ["Si", 0.7457, 0.496, 0.3267], ["Si", 0.125, 0.125, 0.2869], ["Si", 0.375, 0.375, 0.2869], ["Si", 0.125, 0.625, 0.2869], ["Si", 0.375, 0.875, 0.2869], ["Si", 0.625, 0.125, 0.2869], ["Si", 0.875, 0.375, 0.2869], ["Si", 0.625, 0.625, 0.2869], ["Si", 0.875, 0.875, 0.2869], ["Si", 0.0, 0.0, 0.2459], ["Si", 0.25, 0.25, 0.2459], ["Si", 0.0, 0.5, 0.2459], ["Si", 0.25, 0.75, 0.2459], ["Si", 0.5, 0.0, 0.2459], ["Si", 0.75, 0.25, 0.2459], ["Si", 0.5, 0.5, 0.2459], ["Si", 0.75, 0.75, 0.2459], ["Si", 0.125, 0.375, 0.2049], ["Si", 0.375, 0.125, 0.2049], ["Si", 0.125, 0.875, 0.2049], ["Si", 0.375, 0.625, 0.2049], ["Si", 0.625, 0.375, 0.2049], ["Si", 0.875, 0.125, 0.2049], ["Si", 0.625, 0.875, 0.2049], ["Si", 0.875, 0.625, 0.2049], ["Si", 0.0, 0.25, 0.1639], ["Si", 0.25, 0.0, 0.1639], ["Si", 0.0, 0.75, 0.1639], ["Si", 0.25, 0.5, 0.1639], ["Si", 0.5, 0.25, 0.1639], ["Si", 0.75, 0.0, 0.1639], ["Si", 0.5, 0.75, 0.1639], ["Si", 0.75, 0.5, 0.1639], ["Si", 0.125, 0.125, 0.1229], ["Si", 0.375, 0.375, 0.1229], ["Si", 0.125, 0.625, 0.1229], ["Si", 0.375, 0.875, 0.1229], ["Si", 0.625, 0.125, 0.1229], ["Si", 0.875, 0.375, 0.1229], ["Si", 0.625, 0.625, 0.1229], ["Si", 0.875, 0.875, 0.1229], ["Si", 0.0075, 0.9932, 0.0834], ["Si", 0.2503, 0.2494, 0.082], ["Si", 0.0042, 0.4989, 0.0824], ["Si", 0.2546, 0.7476, 0.0796], ["Si", 0.5004, 0.9977, 0.0798], ["Si", 0.7518, 0.2453, 0.082], ["Si", 0.5054, 0.4943, 0.0818], ["Si", 0.7472, 0.7535, 0.0839], ["Si", 0.1259, 0.3743, 0.0402], ["Si", 0.376, 0.1279, 0.0397], ["Si", 0.1296, 0.8759, 0.0386], ["Si", 0.3826, 0.617, 0.0398], ["Si", 0.6313, 0.368, 0.0396], ["Si", 0.8789, 0.1142, 0.0445], ["Si", 0.6264, 0.8686, 0.0389], ["Si", 0.8801, 0.6333, 0.0464], ["Si", 0.0074, 0.23, 0.0039], ["Si", 0.226, 0.0315, 0.9997], ["Si", 0.9793, 0.7681, 0.0019], ["Si", 0.2761, 0.4727, 1.0], ["Si", 0.4837, 0.2676, 0.9981], ["Si", 0.7777, 0.9737, 0.0026], ["Si", 0.5398, 0.7068, 0.0007], ["Si", 0.7546, 0.5146, 0.0069], ["O", 0.9766, 0.1205, 0.5641], ["O", 0.5109, 0.2654, 0.7776], ["O", 0.2164, 0.9736, 0.7661], ["O", 0.6405, 0.6296, 0.4143], ["O", 0.6041, 0.3753, 0.8379], ["O", 0.1042, 0.6139, 0.5158], ["P", 0.6293, 0.3256, 0.7979], ["Mg", 0.5055, 0.5728, 0.6144], ["O", 0.2278, 0.478, 0.4699], ["P", 0.2848, 0.9081, 0.5617], ["O", 0.7755, 0.5826, 0.6468], ["O", 0.6363, 0.0012, 0.8117], ["O", 0.3356, 0.9368, 0.6064], ["O", 0.5625, 0.9786, 0.6095], ["O", 0.7823, 0.7841, 0.8388], ["O", 0.5151, 0.2599, 0.7012], ["O", 0.2051, 0.5315, 0.961], ["O", 0.6676, 0.5167, 0.4961], ["O", 0.0355, 0.1171, 0.7604], ["O", 0.8719, 0.1922, 0.717], ["P", 0.6668, 0.0661, 0.6256], ["O", 0.6785, 0.8017, 0.9139], ["P", 0.9799, 0.0501, 0.8592], ["Mg", 0.0214, 0.7264, 0.5543], ["O", 0.389, 0.458, 0.5867], ["O", 0.1876, 0.0321, 0.5579], ["P", 0.1365, 0.2555, 0.8457], ["O", 0.0021, 0.1935, 0.8495], ["O", 0.5969, 0.1916, 0.6347], ["O", 0.9275, 0.9709, 0.454], ["O", 0.8898, 0.637, 0.5813], ["O", 0.5177, 0.0114, 0.4567], ["O", 0.2722, 0.1262, 0.6678], ["O", 0.1272, 0.63, 0.8978], ["O", 0.9412, 0.8207, 0.5104], ["O", 0.7633, 0.6134, 0.7916], ["P", 0.1023, 0.1066, 0.585], ["O", 0.7672, 0.7969, 0.619], ["O", 0.4788, 0.5181, 0.4525], ["P", 0.1563, 0.6554, 0.9406], ["Mg", 0.0261, 0.5253, 0.8626], ["O", 0.0247, 0.5586, 0.4469], ["Mg", 0.6783, 0.4728, 0.8828], ["O", 0.7212, 0.0581, 0.966], ["O", 0.0321, 0.8239, 0.6277], ["O", 0.9129, 0.7169, 0.6903], ["P", 0.8503, 0.199, 0.5789], ["O", 0.813, 0.2699, 0.5435], ["Mg", 0.1605, 0.115, 0.925], ["O", 0.5455, 0.2048, 0.9574], ["O", 0.0319, 0.6842, 0.9646], ["P", 0.4327, 0.4178, 0.5464], ["O", 0.2656, 0.0044, 0.9539], ["P", 0.4567, 0.8904, 0.6309], ["O", 0.324, 0.3467, 0.5234], ["P", 0.7045, 0.0778, 0.7835], ["O", 0.6565, 0.6138, 0.586], ["P", 0.8658, 0.5894, 0.6834], ["O", 0.3786, 0.37, 0.9848], ["P", 0.1595, 0.1771, 0.6496], ["O", 0.8805, 0.8733, 0.9868], ["O", 0.8831, 0.254, 0.618], ["O", 0.613, 0.0645, 0.8995], ["P", 0.1334, 0.055, 0.7882], ["O", 0.1727, 0.2241, 0.6012], ["O", 0.3997, 0.0995, 0.7409], ["O", 0.705, 0.2494, 0.4577], ["O", 0.9543, 0.4858, 0.6825], ["O", 0.9021, 0.4311, 0.7705], ["Mg", 0.2982, 0.9822, 0.7075], ["O", 0.1973, 0.8046, 0.5614], ["P", 0.8526, 0.8725, 0.4804], ["Mg", 0.9081, 0.3156, 0.6748], ["O", 0.1855, 0.8592, 0.6844], ["O", 0.7268, 0.3305, 0.68], ["O", 0.5048, 0.9795, 0.9623], ["P", 0.8804, 0.3773, 0.9366], ["O", 0.0806, 0.0593, 0.6294], ["O", 0.7684, 0.5622, 0.7201], ["P", 0.5917, 0.0703, 0.9437], ["O", 0.4622, 0.8065, 0.8875], ["O", 0.4494, 0.5449, 0.5232], ["O", 0.7417, 0.0183, 0.6591], ["O", 0.2437, 0.7565, 0.9507], ["P", 0.7732, 0.6649, 0.6042], ["O", 0.1227, 0.3856, 0.8346], ["P", 0.1367, 0.7754, 0.6526], ["O", 0.4918, 0.7363, 0.9554], ["P", 0.5485, 0.5817, 0.4895], ["O", 0.5677, 0.5973, 0.9], ["O", 0.3626, 0.8617, 0.4232], ["O", 0.2805, 0.2661, 0.455], ["O", 0.726, 0.216, 0.7991], ["O", 0.2075, 0.696, 0.4521], ["O", 0.8518, 0.4751, 0.971], ["Mg", 0.8743, 0.8713, 0.6602], ["O", 0.4435, 0.9318, 0.6733], ["Mg", 0.6988, 0.9228, 0.8674], ["O", 0.9283, 0.2639, 0.9627], ["O", 0.6693, 0.4198, 0.7657], ["O", 0.042, 0.0169, 0.8977], ["Mg", 0.6891, 0.3393, 0.507], ["O", 0.7366, 0.9248, 0.4974], ["O", 0.9778, 0.6582, 0.8226], ["O", 0.6323, 0.104, 0.7422], ["P", 0.1362, 0.5913, 0.4735], ["O", 0.9851, 0.4173, 0.9109], ["O", 0.1129, 0.1139, 0.427], ["P", 0.6026, 0.3122, 0.6642], ["O", 0.1943, 0.1711, 0.8091], ["O", 0.5428, 0.337, 0.5424], ["O", 0.818, 0.7719, 0.4473], ["Mg", 0.3735, 0.8723, 0.9351], ["P", 0.2232, 0.3435, 0.4899], ["O", 0.6474, 0.6067, 0.991], ["O", 0.1037, 0.3045, 0.5049], ["O", 0.5333, 0.4162, 0.6476], ["P", 0.8425, 0.6636, 0.8316], ["P", 0.5075, 0.1779, 0.7386], ["O", 0.9507, 0.9697, 0.7069], ["O", 0.7471, 0.0924, 0.5863], ["O", 0.2097, 0.223, 0.8825], ["O", 0.8208, 0.5603, 0.8629], ["O", 0.1941, 0.6573, 0.644], ["P", 0.5589, 0.7324, 0.9101], ["O", 0.8754, 0.3834, 0.423], ["O", 0.4768, 0.7587, 0.622], ["O", 0.5458, 0.7188, 0.4885], ["O", 0.8292, 0.0276, 0.7687], ["P", 0.9217, 0.0765, 0.7326], ["O", 0.3869, 0.922, 0.5327], ["O", 0.8481, 0.0263, 0.8553], ["O", 0.7604, 0.3479, 0.9166], ["P", 0.7947, 0.5064, 0.7625], ["Mg", 0.5533, 0.8966, 0.4984], ["O", 0.0604, 0.9874, 0.8228], ["O", 0.0829, 0.2621, 0.6727], ["O", 0.1174, 0.1387, 0.9857]]}, "structure_after_r2scan": {"lattice_angstrom": [[10.88, 0.0, 0.0], [0.0, 10.88, 0.0], [0.0, 0.0, 33.186]], "sites_fractional": [["Si", 0.0042, 0.0227, 0.411], ["Si", 0.2197, 0.2155, 0.41], ["Si", 0.9752, 0.4846, 0.4044], ["Si", 0.2647, 0.7663, 0.4068], ["Si", 0.4713, 0.9736, 0.4128], ["Si", 0.7662, 0.2837, 0.4139], ["Si", 0.5308, 0.5376, 0.4036], ["Si", 0.7451, 0.7379, 0.4033], ["Si", 0.1254, 0.371, 0.3704], ["Si", 0.3715, 0.1192, 0.3711], ["Si", 0.115, 0.8764, 0.3712], ["Si", 0.3739, 0.6286, 0.3664], ["Si", 0.6243, 0.3751, 0.3694], ["Si", 0.8674, 0.1347, 0.3714], ["Si", 0.6225, 0.8824, 0.37], ["Si", 0.8765, 0.625, 0.3632], ["Si", 0.998, 0.2492, 0.3282], ["Si", 0.2463, 0.9978, 0.3286], ["Si", 0.003, 0.7524, 0.3266], ["Si", 0.2491, 0.497, 0.3283], ["Si", 0.4969, 0.248, 0.3294], ["Si", 0.7502, 0.0039, 0.329], ["Si", 0.5032, 0.7543, 0.3271], ["Si", 0.7463, 0.497, 0.3261], ["Si", 0.125, 0.125, 0.2869], ["Si", 0.375, 0.375, 0.2869], ["Si", 0.125, 0.625, 0.2869], ["Si", 0.375, 0.875, 0.2869], ["Si", 0.625, 0.125, 0.2869], ["Si", 0.875, 0.375, 0.2869], ["Si", 0.625, 0.625, 0.2869], ["Si", 0.875, 0.875, 0.2869], ["Si", 0.0, 0.0, 0.2459], ["Si", 0.25, 0.25, 0.2459], ["Si", 0.0, 0.5, 0.2459], ["Si", 0.25, 0.75, 0.2459], ["Si", 0.5, 0.0, 0.2459], ["Si", 0.75, 0.25, 0.2459], ["Si", 0.5, 0.5, 0.2459], ["Si", 0.75, 0.75, 0.2459], ["Si", 0.125, 0.375, 0.2049], ["Si", 0.375, 0.125, 0.2049], ["Si", 0.125, 0.875, 0.2049], ["Si", 0.375, 0.625, 0.2049], ["Si", 0.625, 0.375, 0.2049], ["Si", 0.875, 0.125, 0.2049], ["Si", 0.625, 0.875, 0.2049], ["Si", 0.875, 0.625, 0.2049], ["Si", 0.0, 0.25, 0.1639], ["Si", 0.25, 0.0, 0.1639], ["Si", 0.0, 0.75, 0.1639], ["Si", 0.25, 0.5, 0.1639], ["Si", 0.5, 0.25, 0.1639], ["Si", 0.75, 0.0, 0.1639], ["Si", 0.5, 0.75, 0.1639], ["Si", 0.75, 0.5, 0.1639], ["Si", 0.125, 0.125, 0.1229], ["Si", 0.375, 0.375, 0.1229], ["Si", 0.125, 0.625, 0.1229], ["Si", 0.375, 0.875, 0.1229], ["Si", 0.625, 0.125, 0.1229], ["Si", 0.875, 0.375, 0.1229], ["Si", 0.625, 0.625, 0.1229], ["Si", 0.875, 0.875, 0.1229], ["Si", 0.0051, 0.9962, 0.0827], ["Si", 0.2495, 0.2495, 0.0819], ["Si", 0.0036, 0.5001, 0.0825], ["Si", 0.2531, 0.7489, 0.0797], ["Si", 0.4999, 0.9985, 0.0799], ["Si", 0.7503, 0.2465, 0.082], ["Si", 0.5038, 0.4956, 0.082], ["Si", 0.7473, 0.754, 0.084], ["Si", 0.1247, 0.3755, 0.0402], ["Si", 0.3745, 0.128, 0.0392], ["Si", 0.1277, 0.8772, 0.0382], ["Si", 0.3819, 0.6191, 0.0397], ["Si", 0.6286, 0.3691, 0.0398], ["Si", 0.8762, 0.1181, 0.0431], ["Si", 0.6264, 0.8699, 0.039], ["Si", 0.8803, 0.6346, 0.0462], ["Si", 0.0059, 0.2346, 0.0025], ["Si", 0.2234, 0.0331, 0.9992], ["Si", 0.9774, 0.7704, 0.0014], ["Si", 0.2765, 0.473, 0.0007], ["Si", 0.4812, 0.2694, 0.9982], ["Si", 0.7769, 0.9743, 0.002], ["Si", 0.5407, 0.7075, 0.0009], ["Si", 0.7517, 0.5166, 0.0079], ["O", 0.9792, 0.1246, 0.5606], ["O", 0.5121, 0.2833, 0.7717], ["O", 0.2089, 0.9862, 0.7642], ["O", 0.6442, 0.6316, 0.413], ["O", 0.5879, 0.363, 0.8384], ["O", 0.1104, 0.6154, 0.5128], ["P", 0.6258, 0.3333, 0.7973], ["Mg", 0.5058, 0.578, 0.6118], ["O", 0.2292, 0.4818, 0.4651], ["P", 0.2859, 0.9124, 0.56], ["O", 0.7777, 0.5837, 0.6431], ["O", 0.6264, 0.0109, 0.8107], ["O", 0.3375, 0.9398, 0.6046], ["O", 0.5654, 0.9794, 0.607], ["O", 0.7613, 0.7869, 0.8345], ["O", 0.514, 0.2603, 0.6961], ["O", 0.2023, 0.5321, 0.9621], ["O", 0.6679, 0.5185, 0.4952], ["O", 0.0243, 0.1244, 0.7606], ["O", 0.8645, 0.1928, 0.7148], ["P", 0.6697, 0.0668, 0.6232], ["O", 0.6742, 0.7982, 0.9116], ["P", 0.9714, 0.0541, 0.8585], ["Mg", 0.0235, 0.7272, 0.5493], ["O", 0.389, 0.4636, 0.5842], ["O", 0.1935, 0.0408, 0.5553], ["P", 0.1274, 0.2606, 0.8463], ["O", 0.9929, 0.1984, 0.849], ["O", 0.5999, 0.1935, 0.6303], ["O", 0.9283, 0.9765, 0.4515], ["O", 0.8901, 0.6455, 0.578], ["O", 0.5206, 0.0143, 0.4551], ["O", 0.272, 0.1264, 0.6648], ["O", 0.1446, 0.6402, 0.8991], ["O", 0.9468, 0.8245, 0.5067], ["O", 0.7929, 0.6368, 0.7811], ["P", 0.104, 0.1109, 0.5822], ["O", 0.7706, 0.8012, 0.6183], ["O", 0.482, 0.5208, 0.4506], ["P", 0.1609, 0.6597, 0.9431], ["Mg", 0.0423, 0.5382, 0.8647], ["O", 0.0261, 0.5659, 0.444], ["Mg", 0.6596, 0.4665, 0.8829], ["O", 0.7203, 0.0584, 0.965], ["O", 0.0348, 0.8217, 0.6307], ["O", 0.9057, 0.7145, 0.6907], ["P", 0.8521, 0.2, 0.5767], ["O", 0.81, 0.2722, 0.5422], ["Mg", 0.1518, 0.1152, 0.9253], ["O", 0.5448, 0.2076, 0.9573], ["O", 0.0311, 0.6885, 0.9633], ["P", 0.4291, 0.4226, 0.5437], ["O", 0.2614, 0.0062, 0.9529], ["P", 0.4582, 0.8951, 0.6294], ["O", 0.3155, 0.3564, 0.5218], ["P", 0.6959, 0.0839, 0.7819], ["O", 0.6568, 0.6236, 0.5836], ["P", 0.8646, 0.5872, 0.6807], ["O", 0.3771, 0.3713, 0.9834], ["P", 0.1571, 0.1752, 0.6478], ["O", 0.8785, 0.8741, 0.9849], ["O", 0.8868, 0.2538, 0.6158], ["O", 0.6077, 0.0657, 0.8995], ["P", 0.1255, 0.0637, 0.7877], ["O", 0.1695, 0.2287, 0.6001], ["O", 0.3913, 0.1162, 0.7389], ["O", 0.7067, 0.2511, 0.4557], ["O", 0.9569, 0.4869, 0.678], ["O", 0.9057, 0.4304, 0.7666], ["Mg", 0.3002, 0.99, 0.7069], ["O", 0.1932, 0.8135, 0.5604], ["P", 0.8558, 0.8767, 0.4775], ["Mg", 0.9074, 0.3153, 0.673], ["O", 0.1939, 0.8612, 0.6849], ["O", 0.7269, 0.3304, 0.6763], ["O", 0.5024, 0.9829, 0.963], ["P", 0.8777, 0.3861, 0.936], ["O", 0.0812, 0.058, 0.6257], ["O", 0.7659, 0.5478, 0.7156], ["P", 0.5894, 0.0728, 0.9439], ["O", 0.4558, 0.8077, 0.888], ["O", 0.4482, 0.5494, 0.5208], ["O", 0.7421, 0.0208, 0.6574], ["O", 0.2475, 0.7579, 0.9565], ["P", 0.7749, 0.6711, 0.6018], ["O", 0.1163, 0.3912, 0.8353], ["P", 0.145, 0.7773, 0.6533], ["O", 0.4917, 0.74, 0.9558], ["P", 0.55, 0.5845, 0.4876], ["O", 0.5556, 0.5961, 0.9009], ["O", 0.365, 0.8662, 0.4213], ["O", 0.2828, 0.2688, 0.4532], ["O", 0.722, 0.2234, 0.7952], ["O", 0.2101, 0.7021, 0.4497], ["O", 0.8493, 0.4747, 0.9723], ["Mg", 0.8757, 0.8712, 0.6611], ["O", 0.4462, 0.9412, 0.6713], ["Mg", 0.6894, 0.9244, 0.8668], ["O", 0.9398, 0.2718, 0.9585], ["O", 0.6721, 0.4402, 0.7711], ["O", 0.0326, 0.0197, 0.8969], ["Mg", 0.687, 0.34, 0.5045], ["O", 0.7404, 0.9271, 0.4955], ["O", 0.9636, 0.666, 0.8328], ["O", 0.6232, 0.1074, 0.7404], ["P", 0.1394, 0.5958, 0.4701], ["O", 0.973, 0.4402, 0.9092], ["O", 0.1153, 0.1165, 0.4253], ["P", 0.6034, 0.3132, 0.6601], ["O", 0.1847, 0.1801, 0.8085], ["O", 0.536, 0.3382, 0.5386], ["O", 0.8209, 0.7762, 0.4447], ["Mg", 0.3721, 0.8748, 0.9366], ["P", 0.2211, 0.3493, 0.4864], ["O", 0.6479, 0.6083, 0.9895], ["O", 0.0992, 0.3127, 0.4998], ["O", 0.5366, 0.4179, 0.643], ["P", 0.8254, 0.667, 0.8297], ["P", 0.5036, 0.188, 0.7355], ["O", 0.9487, 0.9723, 0.7072], ["O", 0.7529, 0.0897, 0.5843], ["O", 0.1994, 0.2254, 0.8828], ["O", 0.7742, 0.5543, 0.8507], ["O", 0.2065, 0.6623, 0.6431], ["P", 0.5526, 0.7318, 0.91], ["O", 0.876, 0.3875, 0.4216], ["O", 0.4772, 0.7628, 0.6214], ["O", 0.5486, 0.7214, 0.4863], ["O", 0.8188, 0.0305, 0.7669], ["P", 0.9149, 0.0797, 0.732], ["O", 0.388, 0.9223, 0.531], ["O", 0.8404, 0.0279, 0.853], ["O", 0.7578, 0.3526, 0.9166], ["P", 0.802, 0.5118, 0.7598], ["Mg", 0.5573, 0.8991, 0.4963], ["O", 0.0541, 0.9938, 0.8219], ["O", 0.0782, 0.2534, 0.6725], ["O", 0.1143, 0.1395, 0.9853]]}, "definitions": "The barrier for holes is the channel's valence edge less the insulator's, and that for electrons is the insulator's conduction edge less the channel's. By our own rule, the glass's valence edge passes over one filled level for every 20 anions, which in oxides usually puts it 0.2 to 0.7 eV under the highest, and with nitrogen can put it further. Its conduction edge passes over up to as many empty levels that are spread over fewer than ten atoms.", "notes_on_the_results": {"why_null": "Most of this design's stacks have no gap, so charge can cross their interfaces and pin the line-up. The mean barriers are left null, as are those of each stack with no gap."}, "run_times": ["r²SCAN and HSE06 on the channel's crystal in our DFT code (8 atoms): 26 s on 16 vCPUs (Intel Xeon).", "melt, quench and vibrations of the glass with PET-MAD, 6 runs (113 atoms): 2,626 to 3,773 s each on 4 vCPUs (AMD EPYC).", "r²SCAN relaxation of the glass in our DFT code, 6 runs (113 atoms): 287 to 612 s each on 16 vCPUs (AMD EPYC, Intel Xeon).", "levels of the glass in our DFT code, once with HSE06 and twice with dielectric-dependent PBE0, 6 runs (113 atoms): 266 to 525 s each on 16 vCPUs (AMD EPYC).", "melt and quench of the insulator on the channel with PET-MAD, 10 runs (226 atoms): 773 to 1,288 s each on 16 vCPUs (AMD EPYC, Intel Xeon).", "r²SCAN relaxation of the stack in our DFT code, 10 runs (226 atoms): 145 to 548 s each on 16 vCPUs (AMD EPYC, Intel Xeon)."]}